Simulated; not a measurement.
{"formula": "MgHg2Se2S", "space_group": "Cmc2_1", "property": "infrared spectrum", "method": {"name": "r²SCAN+rVV10, from the harmonic vibrations at Γ and the Born charges, with the response to a field in r²SCAN", "program": "dft", "known_error": "In our tests of r²SCAN on 200 measured infrared and Raman lines of 41 crystals, half of the frequencies were within 1.6% and nine in ten within 7%, soft ones worst, but no intensity was compared with a measurement."}, "notes": ["By symmetry, the optical modes are 8A2, seen in Raman spectra alone; and 9A1 + 7B1 + 9B2, seen in both Raman and infrared spectra.", "Only a few kinds of bond are examined in naming a mode's motion, so it may also stretch others.", "The lines are at their harmonic, transverse frequencies. Stability away from Γ wasn't calculated. Intensities are areas, averaged over directions and for a mole of the formula as it's written. A relative one has the largest as 100, and is null where symmetry forbids the line. Brackets give the direction of the field that is absorbed. Only the main shares of the kinetic energy are given.", "The values leave out spin–orbit coupling.", "The remaining notes are on the crystal's structure and ground state.", "Without spin–orbit coupling, a narrow gap in r²SCAN+rVV10 of a compound of Sb, Te, Hg or Tl can be too wide as well as too narrow."], "values": {"infrared_active_lines": 25, "strongest_line_cm-1": 333, "its_intensity_km_per_mol": 291, "total_intensity_km_per_mol": 1694, "highest_polar_longitudinal_frequency_cm-1": 377, "lines": [{"frequency_cm-1": 21, "symmetry": "A1 (∥ c)", "relative_intensity": 0, "raman_active": true, "kinetic_energy": "Hg 83%, Se 16%"}, {"frequency_cm-1": 22, "symmetry": "A2", "relative_intensity": null, "raman_active": true, "kinetic_energy": "Hg 82%"}, {"frequency_cm-1": 27, "symmetry": "B1 (∥ a)", "relative_intensity": 0, "raman_active": true, "kinetic_energy": "Hg 89%"}, {"frequency_cm-1": 30, "symmetry": "A2", "relative_intensity": null, "raman_active": true, "kinetic_energy": "Hg 90%"}, {"frequency_cm-1": 41, "symmetry": "A1 (∥ c)", "relative_intensity": 3, "raman_active": true, "kinetic_energy": "Hg 78%"}, {"frequency_cm-1": 42, "symmetry": "B2 (∥ b)", "relative_intensity": 2, "raman_active": true, "kinetic_energy": "Hg 83%"}, {"frequency_cm-1": 45, "symmetry": "B1 (∥ a)", "relative_intensity": 3, "raman_active": true, "kinetic_energy": "Hg 77%, Se 18%"}, {"frequency_cm-1": 50, "symmetry": "A2", "relative_intensity": null, "raman_active": true, "kinetic_energy": "Hg 70%, Se 24%"}, {"frequency_cm-1": 54, "symmetry": "B2 (∥ b)", "relative_intensity": 1, "raman_active": true, "kinetic_energy": "Hg 73%, Se 18%"}, {"frequency_cm-1": 82, "symmetry": "A1 (∥ c)", "relative_intensity": 28, "raman_active": true, "kinetic_energy": "S 35%, Mg 30%, Hg 24%"}, {"frequency_cm-1": 114, "symmetry": "B2 (∥ b)", "relative_intensity": 30, "raman_active": true, "kinetic_energy": "Hg 48%, Se 31%"}, {"frequency_cm-1": 114, "symmetry": "B1 (∥ a)", "relative_intensity": 23, "raman_active": true, "kinetic_energy": "Hg 48%, Se 39%"}, {"frequency_cm-1": 120, "symmetry": "A2", "relative_intensity": null, "raman_active": true, "kinetic_energy": "Se 55%, Hg 33%"}, {"frequency_cm-1": 128, "symmetry": "A1 (∥ c)", "relative_intensity": 6, "raman_active": true, "kinetic_energy": "Se 59%, Hg 24%"}, {"frequency_cm-1": 151, "symmetry": "A1 (∥ c)", "relative_intensity": 42, "raman_active": true, "kinetic_energy": "Se 69%"}, {"frequency_cm-1": 154, "symmetry": "B1 (∥ a)", "relative_intensity": 21, "raman_active": true, "kinetic_energy": "Se 91%"}, {"frequency_cm-1": 155, "symmetry": "B2 (∥ b)", "relative_intensity": 39, "raman_active": true, "kinetic_energy": "Se 73%, Hg 17%"}, {"frequency_cm-1": 160, "symmetry": "A2", "relative_intensity": null, "raman_active": true, "kinetic_energy": "Se 87%"}, {"frequency_cm-1": 166, "symmetry": "A2", "relative_intensity": null, "raman_active": true, "kinetic_energy": "Se 91%"}, {"frequency_cm-1": 172, "symmetry": "B2 (∥ b)", "relative_intensity": 0, "raman_active": true, "kinetic_energy": "Se 92%"}, {"frequency_cm-1": 172, "symmetry": "B1 (∥ a)", "relative_intensity": 3, "raman_active": true, "kinetic_energy": "Se 89%"}, {"frequency_cm-1": 173, "symmetry": "A1 (∥ c)", "relative_intensity": 3, "raman_active": true, "kinetic_energy": "Se 86%"}, {"frequency_cm-1": 194, "symmetry": "B2 (∥ b)", "relative_intensity": 0, "raman_active": true, "kinetic_energy": "S 45%, Mg 24%, Se 23%"}, {"frequency_cm-1": 225, "symmetry": "B2 (∥ b)", "relative_intensity": 11, "raman_active": true, "kinetic_energy": "S 45%, Mg 27%, Se 27%"}, {"frequency_cm-1": 232, "symmetry": "A1 (∥ c)", "relative_intensity": 0, "raman_active": true, "kinetic_energy": "S 61%, Se 17%, Mg 17%"}, {"frequency_cm-1": 236, "symmetry": "A2", "relative_intensity": null, "raman_active": true, "kinetic_energy": "S 89%", "motion": "stretches Hg–S"}, {"frequency_cm-1": 244, "symmetry": "B1 (∥ a)", "relative_intensity": 70, "raman_active": true, "kinetic_energy": "S 90%", "motion": "stretches Hg–S"}, {"frequency_cm-1": 270, "symmetry": "B1 (∥ a)", "relative_intensity": 79, "raman_active": true, "kinetic_energy": "Mg 79%, Se 21%"}, {"frequency_cm-1": 272, "symmetry": "A2", "relative_intensity": null, "raman_active": true, "kinetic_energy": "Mg 76%, Se 19%"}, {"frequency_cm-1": 300, "symmetry": "A1 (∥ c)", "relative_intensity": 38, "raman_active": true, "kinetic_energy": "Mg 66%, S 27%", "motion": "stretches Mg–S"}, {"frequency_cm-1": 333, "symmetry": "B2 (∥ b)", "relative_intensity": 100, "raman_active": true, "kinetic_energy": "Mg 55%, S 45%", "motion": "stretches Mg–S"}, {"frequency_cm-1": 337, "symmetry": "B2 (∥ b)", "relative_intensity": 7, "raman_active": true, "kinetic_energy": "Mg 63%, S 36%", "motion": "stretches Mg–S"}, {"frequency_cm-1": 362, "symmetry": "A1 (∥ c)", "relative_intensity": 72, "raman_active": true, "kinetic_energy": "Mg 52%, S 47%", "motion": "stretches Mg–S"}]}, "structure": {"cell": {"a": 12.689, "b": 7.304, "c": 6.915}, "sites": [["Mg", "4a", 0, 0.1529, 0], ["Hg", "8b", 0.1619, 0.3232, 0.4789], ["Se", "8b", 0.1591, 0.3288, 0.8652], ["S", "4a", 0, 0.1498, 0.3524]], "relaxed_in": "r²SCAN+rVV10", "starting_structure": "a calculated one from the Alexandria database"}, "ground_state": {"method": "r²SCAN+rVV10", "program": "dft", "energy_above_hull_meV_per_atom": 85, "magnetic_order": "none"}, "notes_on_the_results": {"notes": ["The Born charges, as means over directions and each element's atoms, are 1.97 for Mg, 2.63 for Hg, −2.33 for Se and −2.58 for S."]}, "run_times": {"this_property": ["r²SCAN+rVV10 finite-difference Γ-point phonons with their ground state (12 atoms, 120 k-points): 11 s on one H100 GPU.", "r²SCAN DFPT permittivity and Born charges with their ground state (12 atoms, 120 k-points, further k-points of its own for the field's response): 6 s on one H100 GPU.", "Together these used 18 s of an H100."]}}